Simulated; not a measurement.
{"formula": "Ta7W", "space_group": "R-3m", "property": "optical response and colour of a metal", "method": {"name": "r²SCAN", "program": "dft", "known_error": "In our tests on 21 metals, its reflectance near 633 nm missed the measured one by 4 percentage points in the median, but by 19 to 28 in copper, TiN and AuAl₂, and in an earlier test by 38 in VN."}, "notes": ["The spectrum is that of independent particles, without local fields or spin–orbit coupling. The free electrons' damping isn't calculated, but taken as 0.1 eV. The transitions between bands are smeared by 0.1 eV, and their lifetimes, which would smooth peaks and dips, are left out.", "A reflectance is a flat surface's at normal incidence, and the colour is that of its mirror reflection in daylight. They and ε are means over polarisations. The film is free-standing and has that mean ε, and the sunlight is AM1.5G. The sphere is far smaller than the wavelength, and a value for a range is a mean over photon energy. The dip is the lowest clear local minimum from 390 to 750 nm, and its place is only rough.", "The lowest plasmon is taken as the first energy at which ε₁ rises through zero with an ε₂ under 2, or under 5 if that zero is sharp. The strongest peak of energy loss can lie far higher. Over 8 eV ε₁ often grazes zero, so the plasmon can be many eV wide, and another zero could have counted. Its energy hasn't been tested against measurement."], "structure": {"cell": {"a": 9.286, "c": 11.396}, "sites": [["Ta", "6c", 0, 0, 0.1272], ["Ta", "18h", 0.1648, 0.8352, 0.4574], ["Ta", "18h", 0.1646, 0.8354, 0.7076], ["W", "6c", 0, 0, 0.3768]], "relaxed_in": "r²SCAN", "starting_structure": "a calculated one from the Alexandria database"}, "values": {"unscreened_plasma_energy_of_free_electrons_eV": 7.65, "polarisation_of_plasmon_and_onset": "none, as they are those of the mean ε", "lowest_plasmon_eV": 22.54, "interband_onset_eV": null, "reflectance_percent": {"450 nm": 45, "550 nm": 41, "633 nm": 45, "650 nm": 49}, "permittivity_at_633_nm": {"ε1": -1.6, "ε2": 9.8}, "dip_in_reflectance": {"wavelength_nm": 570, "reflectance_percent": 41}, "interband_ε2": {"0.5 eV": 40, "0.75 eV": 13, "1 eV": 7.6, "1.25 eV": 7.2, "1.5 eV": 7.6, "2 eV": 9.2, "3 eV": 16, "5 eV": 15}, "plasmonic_quality_−ε1/ε2_at_633_nm": 0.16, "colour_CIELAB": {"L*": 71, "a*": 3, "b*": -3, "C*": 4}, "sunlight_absorbed_by_an_opaque_piece_percent": 34, "daylight_through_a_10_nm_film_percent": 36, "width_of_hyperbolic_range_eV": 0.0, "absorption_of_a_small_sphere_in_water_um2_per_um3": {"400 to 700 nm": 16, "700 to 1350 nm": 5.2}, "mean_interband_ε2_from_800_to_2500_nm": 12}, "ground_state": {"method": "r²SCAN", "program": "dft", "energy_above_hull_meV_per_atom": 17, "magnetic_order": "none"}, "notes_on_the_results": {"notes": ["The mean ε₁ first rises through zero at 2.03 eV, but with an ε₂ of 10 that is too damped to count as a plasmon. The lowest zero that is sharp, or has little loss, is the plasmon at 22.54 eV.", "Up to 8 eV, the mean ε₂ of the transitions between bands has local peaks of 17 at 3.3 eV and 22 at 5.7 eV. It is already over 1 at 0.3 eV, the lowest energy that is looked at, so no onset is given. A clear window, in which it stays under 1 just above the plasmon, is looked for only where the plasmon lies under 5 eV.", "Between 0.5 and 5 eV, a small sphere of it in water absorbs with its most prominent peak at 1.89 eV, where its cross-section for each volume is 21 μm² per μm³ and ε is −3.4 + 9.3i for the polarisation that absorbs most. By 5 eV that cross-section has risen further, to 27. The sphere's plasmon needs ε₁ near −3.5 and a small ε₂."]}, "run_times": {"this_property": ["r²SCAN single point with independent-particle optics (16 atoms, 256 k-points, 276 bands, k·p interpolation between the k-points): 4.5 min on 4 vCPUs (AMD EPYC)."]}}